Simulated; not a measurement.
{"formula": "CaAtBr", "space_group": "C2/m", "property": "electric field gradients and quadrupole couplings", "method": {"name": "r²SCAN+rVV10", "program": "dft", "known_error": "In our tests on 74 crystals, 83 quadrupole couplings of various elements lay typically 10% from the measured ones, and within 25% four times in five, though small ones can be far off."}, "notes": ["The gradients are for atoms at rest. Vzz is the tensor's principal value of largest size. A coupling is the size of eQVzz/h, for the isotope's tabulated quadrupole moment Q (Stone, IAEA, INDC(NDS)-0833, 2021).", "Spin–orbit coupling is left out, which can move the gradients at and beside At. In our tests it moved some heavy elements' by next to nothing, and Bi's in Bi₂Se₃ by over half.", "We haven't compared a gradient at At with measurement, so the known error doesn't cover it.", "The remaining notes are on the crystal's structure and ground state.", "Nearly all the compounds of At from which the hull is built are copies of like elements' compounds, so a missing competing phase is likelier than usual.", "Spin–orbit coupling, left out unless a result names it, is strong in At. In our r²SCAN tests it raised four astatides' formation energies by 0.2 eV per At atom, lowered KAtF₄'s by as much, and narrowed the astatides' gaps by up to 0.9 eV.", "The gap in r²SCAN+rVV10 is typically 20 to 30% too narrow, by our tests.", "With spin–orbit coupling a gap in r²SCAN+rVV10 is usually too narrow, so it needn't be nearer the real one than the gap without."], "caution": "Some of these results are doubtful; see the notes after them.", "structure": {"cell": {"a": 15.045, "b": 4.413, "c": 7.531, "beta": 114.28}, "sites": [["Ca", "4i", 0.2497, 0, 0.2583], ["At", "4i", 0.1089, 0, 0.8018], ["Br", "4i", 0.3589, 0, 0.677]], "relaxed_in": "r²SCAN+rVV10", "starting_structure": "a guess, made by putting other elements into another crystal's structure, with its cell estimated from like compounds, by learned potentials and a fit to DFT's volumes"}, "values": {"sites": {"Ca": {"Vzz_1e21_V_per_m2": 0.47, "asymmetry": 0.14, "isotope": "43Ca", "quadrupole_coupling_size_MHz": 0.468, "highest_NQR_line_MHz": 0.1}, "At": {"Vzz_1e21_V_per_m2": -4.95, "asymmetry": 0.88}, "Br": {"Vzz_1e21_V_per_m2": -3.18, "asymmetry": 0.57, "Vzz_axis": "at 60° to its shortest bond (to Ca)", "isotope": "79Br", "quadrupole_coupling_size_MHz": 23.7, "highest_NQR_line_MHz": 12.5}}}, "ground_state": {"method": "r²SCAN+rVV10", "program": "dft", "energy_above_hull_meV_per_atom": 7, "magnetic_order": "none"}, "notes_on_the_results": {"notes": ["By Löwdin's projections, Br's p orbital along the axis of Vzz holds 1.85 electrons, and the two across it 1.82 each on average. These counts move charge from anions to cations, so they compare only between sites with like neighbours, and to about 0.03 electron. In our tests an imbalance of under 0.2 electron followed the gradient poorly.", "Where the asymmetry is near 1, Vzz's sign and axis say little."]}, "run_times": {"this_property": ["r²SCAN+rVV10 single point with electric field gradients (6 atoms, 200 k-points): 30 s on 4 vCPUs (Intel Xeon).", "r²SCAN+rVV10 single point (6 atoms, 200 k-points): 44 s on 4 vCPUs (Intel Xeon).", "Together these used 4.9 vCPU-minutes."]}}